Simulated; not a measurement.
{"formula": "Y2MgZn6", "space_group": "P-3m1", "property": "relaxed structure and formation energy", "method": {"name": "r²SCAN", "program": "dft", "known_error": "On alloys and other crystals with few anions or none in our tests, it missed measured formation enthalpies by 0.05 eV per atom and volumes by 1.5% on average. Its competing phases and elements may have used any of our builds. Put on one zero, their energies agreed within 0.13 meV per atom in nine of ten, but about one magnetic run in fifty ended in another state."}, "notes": ["A learned potential took the relaxation's first steps, and DFT finished it. No distortion of lower symmetry was looked for, except any that an order of spins or orbitals brings, so the crystal may be unstable against one.", "The hull is built from a list of measured and predicted phases of these elements, in the same method. Most of those were relaxed by a learned potential and then loosely by DFT, which in a few left the potential's cell as it was.", "In our tests the cohesive energies of 22 transition metals missed by 0.4 eV per atom on average, and a compound carries its elements' errors in proportion.", "The states at the Fermi level are averaged over about 0.1 eV.", "The formation energy is relative to hcp Y (ferromagnetic in r²SCAN, unlike the real metal; the moments lower that metal by about 40 meV per Y atom), hcp Mg and hcp Zn.", "Our list of phases has no other structure of this formula, so none was compared."], "caution": "Some of these results are doubtful; see the notes after them.", "values": {"formation_energy_eV_per_atom": -0.291, "energy_above_hull_meV_per_atom": 79, "cohesive_energy_eV_per_atom": 2.38, "band_gap_eV": 0.0, "states_at_fermi_level_per_eV_per_atom": 0.66, "unenhanced_sommerfeld_coefficient_mJ_per_K2_per_mol_of_atoms": 1.55, "density_g_per_cm3": 5.88, "volume_Å3_per_atom": 18.67, "magnetic_order": "none", "dimensions_of_bonding": 3, "is_polar": false, "nearest_neighbours_Å": {"Zn–Zn": 2.56, "Mg–Zn": 2.71, "Y–Zn": 3.11}, "neighbours": {"Y": "12 Zn (6 at 3.11, 3 at 3.26 and 3 at 3.32 Å), 3 Mg at 3.44 Å and 3 Y at 3.75 Å", "Mg": "6 Zn at 2.71 Å and 6 Y at 3.44 Å [icosahedron]", "Zn": "6 Zn (2 at 2.56, 2 at 2.62 and 2 at 3.14 Å), 1 Mg at 2.71 Å and 4 Y (2 at 3.11, 1 at 3.26 and 1 at 3.32 Å)"}, "lowest_mixture_of_other_formulas": [{"formula": "YZn3", "space_group": "Pnma", "share_of_atoms": 0.444, "formation_energy_eV_per_atom": -0.407, "structure_is_from": "the Materials Project"}, {"formula": "YMgZn2", "space_group": "Fm-3m", "share_of_atoms": 0.296, "formation_energy_eV_per_atom": -0.361, "structure_is_from": "the Materials Project"}, {"formula": "YMgZn5", "space_group": "Pnma", "share_of_atoms": 0.259, "formation_energy_eV_per_atom": -0.318, "structure_is_by_analogy": true}], "energy_above_that_mixture_meV_per_atom": 79}, "structure": {"cell": {"a": 5.762, "c": 5.843}, "sites": [["Y", "2d", "1/3", "2/3", 0.1478], ["Mg", "1a", 0, 0, 0], ["Zn", "6i", 0.1816, 0.8184, 0.6543]], "relaxed_in": "r²SCAN", "before_relaxation": {"source": "a calculated one from the Alexandria database", "space_group": "P-3m1", "cell": {"a": 5.765, "c": 5.982}, "sites": [["Y", "2d", "1/3", "2/3", 0.1436], ["Mg", "1a", 0, 0, 0], ["Zn", "6i", 0.1792, 0.8208, 0.6564]]}}, "notes_on_the_results": {"notes": ["In a separate calculation of its elastic constants at 0 K, a strain lowered the structure's energy, so it came out mechanically unstable. These values are for it undistorted.", "No lower state came from starting with parallel or opposed spins."]}, "run_times": {"relaxation_and_ground_state": ["The learned potential PET-MAD, first guess at the structure, which DFT may not use (9 atoms): 16 s on 4 vCPUs (AMD EPYC).", "r²SCAN single point, 8 runs (9 atoms): from 7 s (180 k-points, light settings) to 20 s (180 k-points, spin-polarised, light settings) on 4 vCPUs (AMD EPYC), summing to 1.8 min.", "r²SCAN single point, 4 runs (18 atoms, spin-polarised, light settings): from 9 s to 15 s (both of those: 108 k-points) on 16 vCPUs (AMD EPYC), summing to 44 s.", "r²SCAN relaxation, 2 runs (9 atoms): 11 s (336 k-points, 6 steps) and 11 s (675 k-points, 4 steps) on 16 vCPUs (AMD EPYC).", "r²SCAN single point with band energies (9 atoms, 336 k-points, bands at 189 k-points): 10 s on 16 vCPUs (AMD EPYC).", "Together these used 28 vCPU-minutes."]}}